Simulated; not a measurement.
{"formula": "Cs2KFeF6", "space_group": "Fm-3m", "property": "surface energy and band edges", "of": {"face": "(1 0 0)", "terminations": ["F, with 2 Cs at 0.31 Å beneath it as cut", "KFeF4, with F at 1.95 Å beneath it as cut"]}, "method": {"name": "r²SCAN+U (U = 2.5 eV on Fe) on a slab, with HSE06 for the band edges that are marked so", "program": "dft", "known_error": "Magnets with a gap are untested, and on ten faces of other crystals ionisation energies were on average 0.8 eV too low in r²SCAN and 0.4 eV off in HSE06, and up to 1.7 and 1.1 too low. No slab in those tests had a U."}, "notes": ["The slab was started in the crystal's magnetic order, and no other was tried at the face.", "The band edges are the crystal's own, and leave out the face's states in the gap, which either side may hold.", "The moments are sizes, for each element's outermost atoms, however deep those lie. Each is within a sphere whose radius is about 0.4 of its atom's shortest bond, so a change in that bond at the face changes the value by that alone.", "The cut breaks 19.6 Cs–F (3.21 Å), 2.4 Fe–F (1.95 Å) and 2.4 K–F (2.57 Å) bonds per nm², for the two new faces together.", "The slab's two sides differ, so its energy and stress are their means, and any pair of numbers is in the order of the terminations.", "With a U, the d or f electrons at a face may have several states, and no other was sought.", "The slab is bare and stoichiometric. A learned potential (PET-OMat) chose its cut and starting positions, from which r²SCAN+U relaxed it, with its middle held. A reconstruction may have been missed.", "The remaining notes are on the crystal's structure and ground state.", "In our tests on five chlorides and bromides, the gap in r²SCAN with a U was up to 1.5 eV too narrow. We have tested no fluoride, whose gap may be several eV too narrow.", "r²SCAN+U can choose the wrong magnetic order, or give one to a crystal that really has none."], "caution": "The crystal's structure or ground state is in some doubt; see the notes after the results.", "values": {"mean_surface_energy_J_per_m2": 0.4, "ionisation_energy_eV": [6.33, 7.02], "electron_affinity_eV": [2.35, 3.04], "ionisation_energy_hse06_eV": [7.28, 7.95], "electron_affinity_hse06_eV": [1.96, 2.63], "filled_surface_states_above_valence_top_eV": 0.53, "empty_surface_states_below_conduction_bottom_eV": 0.22, "mean_tensile_surface_stress_averaged_over_directions_N_per_m": 0.5, "outer_atoms_move_out_from_slab_middle_A": [{"F": -0.05}, {"K": 0.21, "Fe": -0.23, "F": -0.03}], "moment_within_spheres_of_topmost_atoms_μB": [{"Fe": 4.09}, {"Fe": 3.98}], "their_moment_within_spheres_in_the_crystal_μB": [{"Fe": 4.1}, {"Fe": 4.1}]}, "structure": {"cell": {"a": 9.044}, "sites": [["Cs", "8c", 0.25, 0.25, 0.25], ["K", "4a", 0, 0, 0], ["Fe", "4b", 0.5, 0.5, 0.5], ["F", "24e", 0.2844, 0, 0]], "relaxed_in": "r²SCAN+U (U = 2.5 eV on Fe)", "starting_structure": "a calculated one from the Materials Project", "slab": {"atoms": 50, "thickness_A": 22.6, "surface_cell": {"a": 6.4, "b": 6.4, "gamma": 90.0}}}, "ground_state": {"method": "r²SCAN+U", "program": "dft", "energy_above_hull_meV_per_atom": 0, "magnetic_order": "ferromagnetic", "kind_of_order_is_decided_in_this_method": false}, "notes_on_the_results": {"notes": ["Another cut of this face gives 0.43 J/m².", "The remaining notes are on the crystal's structure and ground state.", "The magnetic order is undecided, since the lowest states are too close to rank with confidence.", "The gap depends on the order: in r²SCAN+U and on the same k-points, another state, with opposed spins and no net moment, has a gap that is 0.09 eV wider."]}, "run_times": {"this_property": ["The learned potential PET-OMat, first guess at the structure, which DFT may not use (10 atoms): 9 s on 4 vCPUs (AMD EPYC).", "The learned potential PET-OMat, screening and relaxations of candidate slabs, 3 runs (at most 96 atoms): from 48 s (1 face) to 2.4 min (7 faces) on 16 vCPUs (AMD EPYC), summing to 5.1 min.", "r²SCAN+U single point, 10 runs (spin-polarised, cell with vacuum): from 24 s (30 atoms, 16 k-points) to 64 s (60 atoms, 8 k-points) on 16 vCPUs (AMD EPYC), summing to 6.5 min.", "r²SCAN+U single point, 6 runs (spin-polarised): from 17 s (10 atoms, 96 k-points) to 50 s (40 atoms, 4 k-points, cell with vacuum) on 4 vCPUs (AMD EPYC), summing to 3.1 min.", "r²SCAN+U relaxation in a fixed cell, 8 runs (spin-polarised, cell with vacuum): from 19 s (30 atoms, 9 k-points, 4 steps) to 61 s (60 atoms, 6 k-points, 5 steps) on 16 vCPUs (AMD EPYC), summing to 5.3 min.", "r²SCAN+U single point with band energies, 4 runs (spin-polarised, cell with vacuum): from 74 s (50 atoms, 16 k-points, bands at 10 k-points) to 1.9 min (60 atoms, 12 k-points, bands at 14 k-points) on 16 vCPUs (AMD EPYC), summing to 6.1 min.", "r²SCAN+U single point with band energies, 2 runs (10 atoms, bands at 1 k-point, spin-polarised): 7 s (3×3×3 k-mesh) and 9 s (4×4×4 k-mesh) on 4 vCPUs (AMD EPYC).", "HSE06 single point with band energies (10 atoms, 3×3×3 k-mesh, bands at 3 k-points, spin-polarised): 12 s on 16 vCPUs (AMD EPYC).", "HSE06 single point, 4 runs (4 k-points, spin-polarised, cell with vacuum): from 53 s (30 atoms) to 2.0 min (40 atoms) on 16 vCPUs (AMD EPYC), summing to 5.3 min.", "Together these used 7.9 vCPU-hours.", "These runs were for 4 cuts of its faces together."]}}